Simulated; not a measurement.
{"step": "CH2NH* → CHNH* + H*", "face": "TiN(100)", "about": "Part of a network of reactions for the thermal atomic layer deposition of TiN on itself. The slab was cut from the crystal at rev-vdW-DF2's lattice (a = 4.230 Å), and is 6.4 Å thick, with its lowest 50% of atoms held and N and Ti outermost. In rev-vdW-DF2 it had the lowest surface energy of 6 endings with the film's own formula, of 6 low-index faces that aren't polar, each in its smallest cell. In rev-vdW-DF2's tests of this slab with Cl, CO and an adatom, a finer k-mesh than the energies' moved an energy of adsorption by up to 0.03 eV (1.4%), a wider cell (where the site was the same) by 0.010 eV (0.5%), and more held layers by 0.12 eV (6.2%), where the percentages are of those energies' mean size. Its low work function can bring the program's warning of density in the vacuum, but 7.5 Å more vacuum moved the energies of NH₃, NH₂ and Br by under 0.001 eV (0.1% of their binding). Vibrations are taken on a rigid slab, so by the reduced mass the stretch of a bond to one of its N, other than H's, can be a quarter or more too low.", "method": "Plane-wave PAW DFT in our DFT code. rev-vdW-DF2 made the structures and vibrations, from starts that learned potentials proposed, and r²SCAN+rVV10, optB88-vdW and RPBE are single points on those structures. optB88-vdW is close kin to rev-vdW-DF2, so their agreement shows little, and RPBE has no dispersion, so it binds large fragments too weakly. A star marks what is adsorbed. Each fragment is alone in its cell on a clean face, where a film that grows is crowded and rough. Energies are electronic, with no zero-point energy unless they say so. The slab is Ti48N48, with its lowest 48 atoms held, in a cell of 1.07 nm² by 22.5 Å, with a dipole correction. Its k-mesh is 2×2 shifted for structures and 3×3 for energies, which are extrapolated from a Gaussian smearing of 0.2 eV. Each energy had a search for lower electronic states. rev-vdW-DF2's also tested for a magnet, and the other methods have spin only where it found one. Wavenumbers are with the slab held still, so by the reduced mass the stretch of a bond to one of its atoms is too low, by up to about half where that atom is much the lighter. Reactants and products are each at their lowest found, and apart, from runs that aren't among those timed here. Free molecules and solids were relaxed in rev-vdW-DF2 too, in cells and meshes of their own, and each method has one cutoff for them and the slab. Atoms count as bonded within 1.22 times the sum of their covalent radii plus 0.1 Å, and hollows of different stacking aren't told apart.", "search": "The learned potential PET-MAD began 18 scans and 40 guesses with the bonds half made, and refined the lowest, which it also tried at 24 other places. Another learned potential climbed from 32 copies of the lowest tops. DFT tried 4 of the lowest paths, and a lower one may exist. Moves between sites and conformers are taken to be faster than the step. One calculator jumped between all these structures, which is the likely cause of any warning on its trajectory's energy.", "known_errors": ["Against 15 barriers of small molecules on Ru, Rh, Ir and NiAl, derived from measurements (three are those of functionals that match molecular beams, one of them RPBE), the mean absolute error was 0.41 eV (46% of the mean size) in rev-vdW-DF2, 0.50 (55%) in r²SCAN+rVV10, 0.35 (39%) in optB88-vdW and 0.16 (18%) in RPBE. On average rev-vdW-DF2 put the 7 from the gas 0.56 eV (77%) too low, the 5 splittings on the surface 0.29 eV (31%) too low and the 3 recombinations 0.28 eV (22%) too high. In rev-vdW-DF2, 29 differences between them of over 0.2 eV (0.87 on average) were 58% off, and 86% had the right sign. So rev-vdW-DF2 missed our pass mark (0.2 eV and 25%, with differences under 50% off and 85% right in sign). RPBE met it. Trends between faces are barely tested. No measured case had a halogen, a precursor or a large ligand, or was on Mo or a silicide.", "A random 162 steps were searched again on PET-MAD alone, about three times as hard and from another seed. In rev-vdW-DF2 its top was over 0.1 eV lower (about 14% of a typical barrier) in 24, and that much higher in 11. Only 10 of the lower ones were converged saddles that lead to the products, and those were at most 0.5 eV lower.", "As a test of the program alone, VASP made r²SCAN+rVV10 single points on the same structures for 1099 steps of smaller fragments without spin. Its barriers differed from our DFT code's by a mean 0.004 eV (0.6% of their mean size), and by at most 0.03."], "outcome": "The top is a saddle that was converged on DFT's forces, with a negative curvature along its mode. DFT relaxations from its two sides gave the structures before and after it. Those could stop at 0.05 eV/Å, so either may be a shelf and no true minimum.", "top_above_the_reactants_eV": {"rev-vdW-DF2": 1.16, "r²SCAN+rVV10": 1.12, "optB88-vdW": 1.22, "RPBE": 1.41, "range": "0.29 eV, 24% of their mean size (0.10 eV without RPBE)"}, "top_above_the_free_molecule_eV": {"rev-vdW-DF2": 0.12, "r²SCAN+rVV10": -0.02, "optB88-vdW": 0.12, "RPBE": 0.93, "range": "0.95 eV, 319% of their mean size (0.14 eV without RPBE)", "signs": "too near zero to tell"}, "reaction_energy_eV": {"rev-vdW-DF2": 0.72, "r²SCAN+rVV10": 0.48, "optB88-vdW": 0.62, "RPBE": 0.79, "range": "0.31 eV, 48% of their mean size (0.24 eV without RPBE)", "signs": "agree"}, "rates": {"about": "By transition-state theory, at kT/h over the highest in free energy of the top and the two sides, with no tunnelling, diffusion or count of equivalent paths. Where two fragments meet, a constant is per site, and is to be multiplied by both coverages. The adsorbate's atoms vibrate harmonically on a rigid slab, with imaginary modes and those under 50 cm⁻¹ raised to that, which understates the entropy of what is loosely bound.", "°C": [200, 300, 400], "forward": {"rev-vdW-DF2_zero_point_change_to_the_top_eV": -0.11, "rev-vdW-DF2_prefactor_over_the_top_at_300_°C_per_s": "2.6e+11", "log10_rate_constant_per_s": {"rev-vdW-DF2": [0.3, 2.2, 3.6], "r²SCAN+rVV10": [0.7, 2.5, 3.8], "optB88-vdW": [-0.4, 1.7, 3.1], "RPBE": [-2.4, 0.0, 1.7], "range": [3.1, 2.5, 2.1], "range_without_RPBE": [1.1, 0.8, 0.7]}}, "backward": {"rev-vdW-DF2_zero_point_change_to_the_top_eV": 0.05, "rev-vdW-DF2_prefactor_over_the_top_at_300_°C_per_s": "2.2e+12", "log10_rate_constant_per_s": {"rev-vdW-DF2": [7.2, 8.1, 8.7], "r²SCAN+rVV10": [5.1, 6.3, 7.2], "optB88-vdW": [5.5, 6.7, 7.5], "RPBE": [5.3, 6.5, 7.3], "range": [2.1, 1.8, 1.5], "range_without_RPBE": [2.1, 1.8, 1.5]}}, "from_the_gas": {"about": "Of an ideal gas that is trapped at every collision, and then either leaves or takes this step, on 15 sites a nm².", "collisions_per_site_and_s_at_10_Pa": [15000.0, 14000.0, 13000.0], "log10_chance_per_collision": {"rev-vdW-DF2": [-5.8, -5.6, -5.4], "r²SCAN+rVV10": [-4.3, -4.4, -4.4], "optB88-vdW": [-5.8, -5.6, -5.4], "RPBE": [-14.4, -12.7, -11.5], "range": [10.1, 8.3, 7.1], "range_without_RPBE": [1.5, 1.2, 1.0]}}}, "in_rev-vdW-DF2": {"apart": {"CH2NH*": "N to 1 Ti", "CHNH*": "C to 1 Ti; N to 1 Ti", "H*": "H to 1 Ti"}, "along_the_path": {"before": {"eV_against_the_top_on_the_structures_mesh": -0.44, "parting_C1–H3_Å": 1.17, "bonded": "C to 1 N and 2 Ti; H to 1 Ti; N to 1 Ti"}, "top": {"eV_against_the_top_on_the_structures_mesh": 0.0, "parting_C1–H3_Å": 1.8, "bonded": "C to 1 N and 2 Ti; H to 1 Ti; N to 1 Ti"}, "after": {"eV_against_the_top_on_the_structures_mesh": -0.07, "parting_C1–H3_Å": 2.38, "bonded": "C to 1 N and 1 Ti; H to 1 Ti; N to 1 Ti"}}, "at_the_top": {"bonds_to_the_slab_Å": {"C1–N(s)": [1.41], "C1–Ti(s)": [2.62, 2.65], "H3–Ti(s)": [1.82], "N4–Ti(s)": [2.1]}, "own_bonds_Å": {"C1–H2": 1.1, "C1–N4": 1.33, "N4–H5": 1.02}, "bader_charge_e": -0.33, "bader_charges_e": {"C1": 0.86, "H2": 0.02, "H3": -0.38, "N4": -1.2, "H5": 0.36}, "work_function_eV": {"clean": 3.17, "with_it": 3.2}, "d_band_centre_of_the_bonded_atoms_when_clean_eV": 0.79, "largest_move_of_a_slab_atom_Å": 0.29, "wavenumbers_cm-1": "505i 203 285 384 498 538 714 784 1016 1133 1278 1383 1455 2913 3463", "structure_Å": "C1 0.00 0.00 1.64; H2 0.10 -0.80 2.39; H3 1.79 0.09 1.76; N4 -0.49 1.20 1.95; H5 -0.41 1.48 2.92; Ti(s) 2.04 0.12 -0.04; Ti(s) -0.60 1.94 -0.02; N(s) -0.13 -0.37 0.28"}}, "notes": ["No barrier was sought between the gas and its adsorbed state."], "run_times": ["a search for a fragment's poses with the learned potential PET-MAD (101 atoms): 174 s on 16 vCPUs (AMD EPYC).", "a search for a step's saddles with the learned potential PET-MAD (101 atoms): 1,818 s on 16 vCPUs (Intel Xeon).", "rev-vdW-DF2 search for a saddle and its ends in our DFT code, with the learned potential PET-MAD choosing the steps, 2 runs (101 atoms): 451 to 1,020 s each on 16 vCPUs (AMD EPYC, Intel Xeon).", "rev-vdW-DF2 relaxation of a slab in our DFT code (96 atoms): 72 s on 16 vCPUs (Intel Xeon).", "rev-vdW-DF2 single point on a slab in our DFT code, with a search for lower electronic states, 3 runs (96 to 101 atoms): 50 to 317 s each on 16 vCPUs (AMD EPYC, Intel Xeon).", "r²SCAN+rVV10 single point on a slab in our DFT code, with a search for lower electronic states, 2 runs (96 to 101 atoms): 131 to 142 s each on 16 vCPUs (AMD EPYC).", "optB88-vdW single point on a slab in our DFT code, with a search for lower electronic states, 2 runs (96 to 101 atoms): 55 to 105 s each on 16 vCPUs (AMD EPYC, Intel Xeon).", "RPBE single point on a slab in our DFT code, with a search for lower electronic states, 2 runs (96 to 101 atoms): 47 to 55 s each on 16 vCPUs (AMD EPYC, Intel Xeon).", "searches for saddles and their ends with a learned potential, and not DFT (101 atoms): 20 s on one shared H100.", "rev-vdW-DF2 force constants of an adsorbate by finite differences in our DFT code (101 atoms): 339 s on 16 vCPUs (AMD EPYC)."]}